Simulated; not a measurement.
{"material": "amorphous SiO₂/largely crystalline HfO₂ with an oxide layer of 50% Nb and 50% Ti", "family": "dipole layers between amorphous silica and largely crystalline hafnia", "design": {"dopant": "Nb", "codopant": "Ti", "share": 50}, "added_cations_1e14_per_cm2": {"Nb": 3.63, "Ti": 3.63}, "method": "Learned potentials made this structure. NEP89 quenched the two films, and PET-MAD relaxed them, and then, with every mass set to 25 u, melted the middle of the stack at 5000 K, held it at 3200 K for 4.5 ps, cooled it to 1400 K in 9 ps and then to 100 K, and relaxed it. r²SCAN at 500 eV (PAW, Γ point, dipole correction) then relaxed it for up to 12 steps, towards 0.12 eV/Å. Atoms tagged 0 stayed where the potentials put them, and those tagged 2 moved as one body. The undoped stacks' and crystalline oxides' values were calculated beforehand in the DFT code, with the same PAW files. A threshold shift is the vacuum step of a blank, which is the same stack with a layer of HfO₂, less this stack's.", "check_against_measurements": "This method missed its check: for six elements, differences between mean shifts were 0.32 V off, where 0.25 was allowed and predicting no change gives 0.44. That supports a large change's direction, and not its size. The other quantities are unchecked. No measured shift was compared for Nb. Measured with Ti alone, in other stacks: about +0.25 V for 1 nm of its oxide (Maeng et al., Applied Physics Letters 96, 082905, 2010).", "limits": "There is no silicon channel, gate metal or fixed charge, and the layer was put at the interface by hand. The potentials have no explicit long-range electrostatics. PET-MAD's energies favour large dipoles more than r²SCAN's do, so it probably exaggerates differences between layers. The slab's free faces can set its gap. The melt's height is fixed by an assumed volume for each oxide, which the added thickness mostly repeats.", "note": "This is one small glass. Its step scatters from glass to glass by 0.6 to 1.2 V, depending on the layer, so only the mean of many is a prediction. A state's shares are as the DFT code divides it among the atoms, and another division would give other shares.", "zero_of_the_shifts": "The blank only adds HfO₂ to HfO₂, which should shift nothing, yet its vacuum step lies 0.26 ± 0.05 V from that of the stack with no layer, for an unknown cause. So the zero of these shifts is unsure by about that much, and those from the blank were mostly more negative than the measured ones. This layer's mean shift is negative from the blank and positive from the stack with no layer, so the calculation doesn't show which way it moves a threshold.", "threshold_shift_of_all_cells_V": {"mean": -0.101, "standard_error": 0.06, "cells": 127, "mean_from_the_stack_with_no_layer": 0.162}, "left_out_of_the_mean_because": "the gap was under 0.2 eV", "r2SCAN": {"vacuum_step_hafnia_less_silica_eV": -3.395, "slab_gap_eV": 0.029, "highest_filled_state_shares": {"O": 0.96, "Si": 0.04, "Hf": 0.0, "Ti": 0.0, "Nb": 0.0}, "lowest_empty_state_shares": {"O": 0.29, "Si": 0.0, "Hf": 0.02, "Ti": 0.15, "Nb": 0.54}, "threshold_shift_V": 1.803, "largest_force_left_eV_per_angstrom": 0.069, "dopants": {"Nb": {"effective_coordination_number": 5.09, "oxygen_bond_angstrom": 1.94, "share_of_its_oxygens_on_Si": 0.18, "share_of_its_oxygens_on_Hf": 0.41}, "Ti": {"effective_coordination_number": 4.28, "oxygen_bond_angstrom": 1.863, "share_of_its_oxygens_on_Si": 0.22, "share_of_its_oxygens_on_Hf": 0.5}}, "Si_O_Si_bridges": 41, "oxygens_on_one_Si": 14, "O_O_bonds": 0}, "structure_from_the_learned_potentials": {"cell_angstrom": [10.5, 10.5, 29.0], "elements": "O O O Si O Si O Si O O O Si Si O Si O Si O O Si O O O Si Si O O O Si Si O Si O Si O Si O Si O Si O O Si O Si O O O O Si O O O O O O O O O O Si O Si O Si O O O O O Si O O O O O Hf O Hf Hf Hf Hf O O O O Hf O O Hf O O Hf O O Hf O O Hf O O O Hf O O O O Hf O Hf Hf O O O Hf O Hf O Hf O Hf O O Hf O O O O O O O O O O Hf Hf O Hf O Hf O O Hf O O O Ti O O O O O Ti O O Ti Nb Nb O Nb O Nb O O Ti O O O O O", "tags": "00010110010111000001011011011100011010101001101101001010110000110101000111112111221121212222221222112111212122122211121211122221211211212212211211111111111111111111111111", "positions_angstrom": [[5.747, 2.725, 7.449], [1.735, 3.892, 5.48], [0.318, 4.396, 7.627], [6.335, 2.946, 8.914], [6.294, 5.914, 7.309], [4.624, 4.641, 10.819], [1.085, 3.384, 9.89], [0.259, 4.372, 6.0], [9.318, 0.576, 5.219], [3.494, 2.235, 13.562], [5.131, 6.697, 5.213], [9.775, 8.18, 13.003], [0.739, 4.78, 9.108], [10.166, 2.571, 12.041], [8.843, 1.992, 5.879], [10.344, 5.91, 5.596], [7.461, 5.685, 8.411], [9.013, 8.357, 5.859], [1.593, 8.544, 7.583], [9.914, 5.643, 11.536], [6.5, 4.325, 5.258], [0.43, 9.379, 15.96], [8.99, 9.561, 12.907], [5.953, 2.95, 5.86], [2.933, 6.802, 10.071], [8.467, 5.063, 11.99], [3.918, 0.04, 8.446], [10.0, 5.364, 9.96], [0.542, 4.41, 16.421], [4.315, 8.995, 8.754], [9.634, 3.344, 5.389], [9.035, 6.769, 6.061], [1.346, 0.962, 8.251], [2.302, 5.396, 12.47], [6.981, 10.485, 11.624], [6.416, 5.857, 5.68], [2.45, 6.771, 11.625], [2.049, 9.017, 6.1], [6.74, 1.487, 9.506], [10.226, 0.905, 8.282], [7.233, 6.334, 9.907], [4.352, 7.884, 7.552], [3.193, 3.701, 6.209], [1.894, 5.91, 9.188], [7.139, 5.924, 11.491], [0.735, 9.336, 5.243], [3.266, 8.351, 9.817], [3.166, 10.238, 13.356], [9.304, 1.963, 7.448], [6.029, 0.271, 10.341], [8.743, 6.346, 7.633], [9.842, 10.011, 7.555], [5.364, 0.436, 16.503], [4.4, 3.028, 5.295], [0.082, 3.59, 15.064], [3.531, 5.275, 6.69], [5.093, 3.458, 9.842], [0.692, 5.051, 12.377], [7.236, 1.981, 5.544], [2.794, 10.474, 6.208], [9.833, 9.723, 5.955], [7.792, 6.409, 5.105], [0.493, 2.114, 10.682], [3.909, 2.579, 18.145], [3.943, 6.858, 6.316], [9.937, 1.209, 9.855], [7.516, 4.09, 8.728], [9.79, 7.249, 11.705], [2.828, 7.73, 5.502], [3.059, 2.506, 7.331], [2.815, 0.906, 7.56], [5.739, 9.378, 9.521], [2.168, 2.798, 20.114], [8.919, 2.797, 20.117], [6.958, 3.787, 17.856], [5.061, 2.702, 15.698], [0.429, 5.538, 23.464], [7.231, 9.232, 14.945], [3.229, 4.47, 18.289], [0.294, 3.592, 19.572], [2.18, 8.202, 22.36], [7.428, 5.539, 23.464], [0.844, 8.582, 13.192], [7.948, 10.1, 19.81], [7.429, 6.791, 21.881], [6.831, 5.112, 15.145], [9.178, 8.202, 22.362], [6.104, 3.146, 20.268], [7.426, 4.067, 22.077], [5.675, 2.951, 22.366], [0.427, 9.317, 22.077], [9.177, 4.391, 23.892], [7.43, 0.286, 23.47], [7.426, 1.54, 21.889], [5.443, 0.931, 19.191], [0.428, 0.286, 23.471], [5.683, 9.639, 23.892], [2.178, 4.389, 23.894], [3.516, 6.394, 15.616], [2.147, 4.814, 16.527], [7.431, 9.32, 22.073], [5.653, 8.24, 20.259], [7.473, 4.605, 19.836], [8.333, 1.496, 14.058], [5.673, 1.583, 23.843], [6.958, 6.204, 18.849], [2.176, 6.831, 23.832], [0.371, 6.868, 19.758], [5.678, 6.834, 23.834], [3.927, 5.538, 23.462], [9.654, 7.694, 16.425], [3.925, 4.065, 22.074], [9.176, 9.638, 23.895], [9.18, 1.581, 23.843], [2.117, 9.069, 17.38], [6.097, 8.803, 17.725], [7.016, 7.079, 14.501], [2.175, 1.579, 23.845], [7.389, 1.358, 19.76], [5.675, 4.393, 23.888], [3.562, 1.272, 19.726], [5.648, 0.476, 13.866], [3.355, 7.517, 17.761], [2.176, 2.948, 22.369], [0.428, 6.79, 21.879], [3.928, 6.791, 21.879], [2.18, 9.636, 23.89], [0.568, 7.897, 18.01], [9.18, 6.832, 23.836], [9.508, 5.192, 19.782], [7.738, 6.913, 16.502], [0.428, 1.538, 21.887], [2.144, 7.868, 20.259], [2.815, 0.145, 15.911], [9.176, 2.951, 22.368], [4.0, 7.292, 19.7], [3.925, 1.54, 21.887], [5.681, 8.202, 22.36], [1.529, 5.21, 19.239], [3.93, 0.286, 23.47], [3.933, 9.318, 22.076], [4.304, 5.399, 19.589], [7.448, 8.272, 19.197], [0.428, 4.066, 22.077], [1.744, 1.26, 11.241], [3.261, 4.296, 11.676], [7.047, 9.853, 16.736], [9.281, 7.414, 14.37], [2.482, 8.118, 15.424], [7.448, 1.215, 17.6], [4.329, 5.973, 9.954], [4.682, 5.249, 16.963], [6.599, 5.399, 16.866], [5.871, 4.953, 11.798], [0.305, 3.335, 17.651], [7.458, 10.46, 13.35], [4.264, 1.056, 14.865], [5.721, 2.134, 17.338], [4.643, 0.848, 11.012], [1.686, 9.615, 14.464], [9.208, 7.866, 20.201], [10.026, 2.223, 13.861], [10.215, 5.764, 16.585], [8.59, 9.071, 17.505], [3.293, 1.136, 12.108], [2.79, 5.578, 13.977], [5.138, 7.229, 15.003], [0.673, 0.863, 14.117], [7.02, 7.172, 12.514], [2.602, 10.345, 18.854]]}, "structure_after_r2SCAN": {"cell_angstrom": [10.5, 10.5, 29.0], "elements": "O O O Si O Si O Si O O O Si Si O Si O Si O O Si O O O Si Si O O O Si Si O Si O Si O Si O Si O Si O O Si O Si O O O O Si O O O O O O O O O O Si O Si O Si O O O O O Si O O O O O Hf O Hf Hf Hf Hf O O O O Hf O O Hf O O Hf O O Hf O O Hf O O O Hf O O O O Hf O Hf Hf O O O Hf O Hf O Hf O Hf O O Hf O O O O O O O O O O Hf Hf O Hf O Hf O O Hf O O O Ti O O O O O Ti O O Ti Nb Nb O Nb O Nb O O Ti O O O O O", "tags": "00010110010111000001011011011100011010101001101101001010110000110101000111112111221121212222221222112111212122122211121211122221211211212212211211111111111111111111111111", "positions_angstrom": [[5.747, 2.725, 7.449], [1.735, 3.892, 5.48], [0.318, 4.396, 7.627], [6.348, 2.937, 8.907], [6.294, 5.914, 7.309], [4.665, 4.624, 10.828], [1.144, 3.372, 9.886], [0.259, 4.372, 6.0], [9.318, 0.576, 5.219], [3.601, 2.17, 13.538], [5.131, 6.697, 5.213], [9.853, 8.117, 13.075], [0.789, 4.768, 9.093], [10.256, 2.53, 12.049], [8.843, 1.992, 5.879], [10.344, 5.91, 5.596], [7.461, 5.685, 8.411], [9.013, 8.357, 5.859], [1.593, 8.544, 7.583], [9.972, 5.613, 11.542], [6.5, 4.325, 5.258], [0.473, 9.286, 16.071], [9.05, 9.49, 12.972], [5.953, 2.95, 5.86], [2.968, 6.789, 10.053], [8.52, 5.03, 11.983], [3.918, 0.04, 8.446], [10.069, 5.359, 9.97], [0.547, 4.321, 16.455], [4.307, 8.995, 8.74], [9.634, 3.344, 5.389], [9.035, 6.769, 6.061], [1.346, 0.962, 8.251], [2.336, 5.376, 12.451], [7.064, 10.45, 11.592], [6.416, 5.857, 5.68], [2.455, 6.743, 11.601], [2.049, 9.017, 6.1], [6.766, 1.473, 9.494], [10.226, 0.905, 8.282], [7.267, 6.324, 9.921], [4.352, 7.884, 7.552], [3.193, 3.701, 6.209], [1.959, 5.88, 9.158], [7.19, 5.892, 11.494], [0.735, 9.336, 5.243], [3.31, 8.341, 9.844], [3.219, 10.182, 13.437], [9.304, 1.963, 7.448], [6.083, 0.237, 10.316], [8.743, 6.346, 7.633], [9.842, 10.011, 7.555], [5.467, 0.332, 16.477], [4.4, 3.028, 5.295], [0.083, 3.546, 15.082], [3.531, 5.275, 6.69], [5.118, 3.432, 9.857], [0.732, 5.006, 12.401], [7.236, 1.981, 5.544], [2.794, 10.474, 6.208], [9.833, 9.723, 5.955], [7.792, 6.409, 5.105], [0.564, 2.087, 10.659], [3.911, 2.509, 18.263], [3.943, 6.858, 6.316], [9.962, 1.212, 9.862], [7.516, 4.09, 8.728], [9.861, 7.212, 11.766], [2.828, 7.73, 5.502], [3.059, 2.506, 7.331], [2.815, 0.906, 7.56], [5.759, 9.364, 9.493], [2.099, 2.516, 20.253], [8.949, 2.571, 20.163], [6.95, 3.638, 17.89], [4.958, 2.609, 15.84], [0.438, 5.274, 23.537], [7.309, 9.152, 14.996], [3.286, 4.408, 18.201], [0.331, 3.395, 19.596], [2.189, 7.939, 22.433], [7.437, 5.275, 23.537], [0.916, 8.523, 13.306], [7.911, 9.874, 19.913], [7.438, 6.527, 21.954], [6.899, 5.043, 15.172], [9.187, 7.938, 22.436], [6.127, 2.92, 20.34], [7.435, 3.803, 22.15], [5.684, 2.687, 22.439], [0.436, 9.054, 22.15], [9.186, 4.127, 23.965], [7.438, 0.023, 23.543], [7.435, 1.276, 21.962], [5.45, 0.781, 19.193], [0.437, 0.022, 23.544], [5.692, 9.376, 23.965], [2.187, 4.125, 23.967], [3.562, 6.366, 15.581], [2.135, 4.782, 16.504], [7.44, 9.056, 22.146], [5.687, 7.998, 20.32], [7.504, 4.388, 19.876], [8.362, 1.46, 14.032], [5.682, 1.319, 23.916], [7.035, 6.006, 18.901], [2.185, 6.567, 23.905], [0.389, 6.662, 19.808], [5.687, 6.57, 23.907], [3.936, 5.275, 23.535], [9.69, 7.59, 16.483], [3.934, 3.802, 22.147], [9.185, 9.374, 23.968], [9.188, 1.317, 23.916], [2.136, 8.908, 17.441], [6.128, 8.702, 17.77], [7.06, 7.024, 14.532], [2.184, 1.315, 23.918], [7.411, 1.145, 19.813], [5.684, 4.129, 23.961], [3.571, 1.139, 19.776], [5.724, 0.398, 13.89], [3.366, 7.349, 17.856], [2.185, 2.684, 22.442], [0.437, 6.526, 21.952], [3.937, 6.527, 21.952], [2.189, 9.373, 23.963], [0.601, 7.725, 18.08], [9.189, 6.568, 23.909], [9.535, 4.973, 19.846], [7.744, 6.838, 16.577], [0.437, 1.275, 21.96], [2.142, 7.651, 20.348], [2.88, 0.09, 15.968], [9.185, 2.687, 22.441], [4.005, 7.106, 19.776], [3.934, 1.276, 21.96], [5.69, 7.939, 22.433], [1.575, 5.005, 19.285], [3.939, 0.022, 23.543], [3.942, 9.055, 22.149], [4.348, 5.229, 19.589], [7.471, 8.076, 19.205], [0.437, 3.802, 22.15], [1.801, 1.213, 11.231], [3.312, 4.278, 11.694], [7.11, 9.738, 16.781], [9.344, 7.336, 14.432], [2.542, 8.078, 15.52], [7.491, 1.069, 17.684], [4.372, 5.964, 9.98], [4.73, 5.208, 16.932], [6.65, 5.274, 16.896], [5.919, 4.929, 11.805], [0.391, 3.2, 17.662], [7.501, 10.405, 13.328], [4.305, 0.974, 14.868], [5.726, 1.965, 17.419], [4.711, 0.784, 11.039], [1.696, 9.634, 14.551], [9.219, 7.641, 20.262], [10.045, 2.2, 13.85], [10.161, 5.628, 16.699], [8.648, 8.946, 17.586], [3.342, 1.04, 12.117], [2.819, 5.573, 13.962], [5.171, 7.195, 14.94], [0.696, 0.83, 14.176], [7.088, 7.118, 12.554], [2.675, 10.186, 18.908]]}, "run_times": ["melt and quench of 2 cells with the learned potential PET-MAD, 64 runs (170 atoms): 3,146 to 6,176 s each on 4 vCPUs (AMD EPYC, Intel Xeon).", "r²SCAN relaxation, 128 runs (170 atoms): 121 to 944 s each on 16 vCPUs (AMD EPYC, Intel Xeon).", "HSE06 single point, 4 runs (170 atoms): 525 to 1,645 s each on 16 vCPUs (AMD EPYC, Intel Xeon)."]}